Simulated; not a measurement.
{"property": "migration barrier of a dopant or an impurity", "host": "TiO2", "host_structure": "anatase", "guest": "Ag", "defect": "interstitial Ag", "charge": 2, "unpaired_electrons": 1, "choice_of_charge": "A rough first look in r²SCAN tried the charges +2, +1 and 0, and set aside 0, for which it had no lowest form that held its carriers. This one was taken as the lowest of the rest over part of the gap. It needn't be the stable one at a given Fermi level.", "definition": "The highest point of the lowest path that was found on which the guest can travel without end in at least one direction, counted from the defect's lowest form (a form is a relaxed local minimum), at a fixed charge and spin. As for diffusion in equilibrium, the path needn't pass through that form, though a guest that starts there has to get out of it first. The guest may take a host atom's site while that atom stays beside it (within 3.3 Å for the lowest form, unless the path has a lower one, and about 4.7 Å on the way, or 0.3 Å more in the larger cell). It leaves out the energy to form the defect, and any trapping at others.", "method": "Plane-wave PAW DFT in our DFT code, on the host's r²SCAN lattice, with the supercell fixed and all atoms free. Forms were relaxed from many starts and joined by climbing-image elastic bands, in r²SCAN at 420 eV, in 96 sites with one mean-value k-point. The search then went on from its low forms and hops in 216 sites with one mean-value k-point. In all it took 39 relaxations and 10 bands in r²SCAN. r²SCAN's barrier is from single points on the deciding structures, at 520 eV with 2×2×2 k-points. HSE06's adds to each of those the change from r²SCAN to HSE06 in the 96-site cell, where both relaxed the forms and the bands. HSE06 had no search of its own. The number of unpaired electrons was held, and a path on which it changes could be lower. A charged cell has a uniform background, and no correction, which would nearly cancel in a barrier. There is no zero-point, thermal, spin–orbit or added dispersion term.", "known_errors": "Against measured barriers of interstitials, r²SCAN missed 13 in covalent semiconductors, mostly silicon, by 0.11 eV on average (at worst 0.75 too low); 5 of H, Li and He in TiO₂, SnO₂ and In₂O₃ by 0.42 eV on average (at worst 1.15 too low); and 10 loosely measured ones, most in nitrides, by 0.43 eV on average (at worst 1.15 too low). HSE06 did about as well. None was of a halogen or in HfO₂, ZrO₂ or Al₂O₃, and a measured barrier can include trapping or be along a harder direction. The search can miss a lower form or path. A second one, with other random starts and twice the effort, moved 3 of 97 barriers by over 0.1 eV. VASP, on the same structures, came within 0.02 eV of 18 r²SCAN barriers of closed-shell defects in hosts with a gap, on average, and 0.11 at worst.", "migration_barrier_eV": {"r2SCAN": 0.98, "HSE06": 1.01}, "r2SCAN_barrier_is_for_travel": "in all three dimensions", "directions": {"about": "These are r²SCAN's as relaxed, and those by extent count from form A. Directions and planes are in the conventional cell, and stand for their equivalents, which together may span more dimensions than one path does. All but the lowest had a lighter search, and so are upper bounds.", "r2SCAN_barriers_by_extent_of_travel_eV": {"in all three dimensions": 0.99}}, "path": {"about": "Structures and energies here are r²SCAN's as relaxed, before the final single points, and energies count from form A. A letter stands for all of a form's copies by symmetry, and a hop may be taken either way. Up to five of the lowest forms are listed, with those on the path. Other atoms than those named may lie well off their sites.", "forms": {"A": {"r2SCAN_energy_eV": 0.0, "is": "Ag between the sites. Nearest to the guest are 4 O at 2.09 Å."}}, "hops": [{"hop": 1, "between": ["A", "A"], "largest_moves": "Ag by 3.0 Å", "r2SCAN_energies_along_it_eV": [0.0, 0.13, 0.73, 0.99, 0.73, 0.13, 0.0], "is_the_highest": true, "its_moments_or_occupations_change_on_the_way": true}], "a_sequence_of_hops_that_repeats": [1], "at_the_highest_saddle": "Nearest to the guest are 2 O at 2.02 Å and 4 O at 2.23 to 2.38 Å."}, "r2SCAN_as_relaxed_by_sites_in_the_supercell_eV": {"96": 0.99, "216": 0.99, "96, for the larger cell's form and saddle": 0.99}, "structures": {"about": "The cells are the host's r²SCAN ones. The atoms are those within 4.5 Å of the guest, in Å from it, as r²SCAN relaxed them. The saddle needn't lie beside the lowest form.", "space_group": "I4_1/amd (141)", "conventional_cell_ang": [[3.778, 0.0, 0.0], [0.0, 3.778, 0.0], [0.0, 0.0, 9.583]], "supercell_ang": [[0.0, 11.334, -9.583], [-11.334, 0.0, -9.583], [-11.334, 0.0, 9.583]], "lowest_form": ["Ag 0.00 0.00 0.00", "O 2.06 0.00 0.34", "O -2.06 0.00 0.34", "O 0.00 -2.06 -0.35", "O 0.00 2.06 -0.35", "O 0.00 0.00 2.77", "O 0.00 0.00 -2.78", "Ti 2.02 -2.02 0.00", "Ti -2.02 -2.02 0.00", "Ti 2.02 2.02 0.00", "Ti -2.02 2.02 0.00", "Ti 1.94 0.00 2.42", "Ti -1.94 0.00 2.42", "Ti 0.00 -1.94 -2.43", "Ti 0.00 1.95 -2.43", "O 1.89 -1.89 1.96", "O -1.89 -1.89 1.96", "O -1.89 1.89 1.96", "O 1.89 1.89 1.96", "O 1.89 -1.89 -1.96", "O -1.89 -1.89 -1.96", "O -1.89 1.90 -1.96", "O 1.89 1.90 -1.96", "O 1.96 -3.82 0.41", "O -1.96 -3.82 0.41", "O -1.96 3.83 0.41", "O 1.96 3.83 0.41", "O 3.83 -1.96 -0.42", "O -3.83 -1.96 -0.42", "O 3.83 1.96 -0.42", "O -3.83 1.96 -0.42"], "highest_saddle": ["Ag 0.00 0.00 0.00", "O -0.01 -1.11 1.68", "O 0.01 1.11 -1.68", "O -1.88 -0.89 -0.80", "O 1.88 0.89 0.80", "O -2.02 0.93 0.84", "O 2.02 -0.93 -0.84", "Ti -2.09 1.04 -1.31", "Ti 2.09 -1.04 1.31", "Ti -2.10 -1.01 1.33", "Ti 2.10 1.01 -1.33", "O -0.01 2.76 1.59", "O 0.01 -2.76 -1.59", "O 1.96 -2.83 0.78", "O -1.95 2.83 -0.78", "O -1.97 -2.82 0.78", "O 1.97 2.82 -0.78", "Ti -1.92 2.80 1.22", "Ti 1.92 -2.80 -1.22", "Ti -1.89 -2.83 -1.21", "Ti 1.89 2.83 1.21", "Ti 0.00 -0.97 3.63", "Ti 0.00 0.97 -3.63", "O -1.94 0.97 -3.21", "O 1.94 -0.97 3.21", "O -1.94 -0.95 3.22", "O 1.94 0.95 -3.22", "O 0.00 -0.93 -3.98", "O 0.00 0.93 3.98", "O -3.86 0.94 -1.62", "O 3.86 -0.94 1.62", "O -3.87 -0.98 1.63", "O 3.87 0.98 -1.63"]}, "warnings_in_any_run_including_those_set_aside": {"cutoff_below_recommended": "The cutoff of 420 eV is below the recommended 500 eV.", "lost_moment": "An atom or the cell lost its initial magnetic moment.", "changed_spin": "The magnetic moment of an atom or the cell changed by 0.2 Bohr magnetons between two SCF runs.", "changed_orbitals": "An atom's p, d or f electrons moved to other orbitals or atoms between two SCF runs.", "neb_electronic_states": "The barrier may be based on energies from two different electronic states."}, "run_times": ["a first look at one charge, with several r²SCAN relaxations side by side, in our DFT code (97 atoms): 545 s on 16 vCPUs (AMD EPYC).", "a stretch of the search, which is many r²SCAN relaxations and elastic bands, in our DFT code, 2 runs (97 to 217 atoms): 3,190 to 3,384 s each on 16 vCPUs (AMD EPYC).", "r²SCAN single point, in our DFT code, 2 runs (97 atoms): 24 to 26 s each on 16 vCPUs (AMD EPYC).", "r²SCAN single point, at the higher cutoff and on the finer mesh, in our DFT code, 2 runs (217 atoms): 338 to 485 s each on 16 vCPUs (AMD EPYC).", "relaxations in r²SCAN and then in HSE06, in our DFT code (97 atoms): 219 s on 16 vCPUs (AMD EPYC).", "elastic bands in r²SCAN and then in HSE06, with their ends' relaxations, in our DFT code (97 atoms): 1,422 s on 16 vCPUs (AMD EPYC).", "HSE06 single point, in our DFT code (97 atoms): 144 s on 16 vCPUs (AMD EPYC)."]}